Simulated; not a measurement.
{"formula": "Pb4Zr3TiO12", "space_group": "I4mm", "property": "point defect", "of": {"defect": "Zr vacancy", "site": ["Zr", "4b", 0, 0.5, 0.2836]}, "method": {"name": "r²SCAN supercell at one k-point, searched from several starting structures in PBEsol, corrected for its size, and set against HSE06's band edges", "program": "VASP 6.6.1, with our DFT code for the band edges and the permittivity, and pydefect 0.10.1 for the correction", "known_error": "This sort of defect wasn't checked systematically, but donors' levels deeper than 0.1 eV were 0.4 eV from measured ones on average, and anion vacancies' 0.6 eV; formation energies were 0.5 eV off for Schottky and Frenkel pairs, nearly all in halides, and a like calculation of neutral oxygen vacancies was 0.8 eV off."}, "notes": ["The band edges are HSE06's, by our DFT code, 3.3 eV apart. Aligned by the mean electrostatic potential, HSE06's valence-band top lies 0.43 eV below r²SCAN's, and its conduction-band bottom 0.14 eV above r²SCAN's, whose gap is 2.70 eV with the supercell's settings. These values leave out spin–orbit coupling, which narrows the ground state's gap by 0.27 eV. Unless it is said below, a deep level stays put while those edges move, so its depth changes by that edge's shift.", "Each charge's spin was chosen at a k-point that splits degenerate levels, and in PBEsol unless another came close there, so a higher one may be the true one. Only the nearest neighbours are listed, so longer bonds may be left out. An element's sites are numbered in the order in which the structure lists them.", "The remaining notes are on the crystal's structure and ground state.", "The gap in r²SCAN is typically 20 to 30% too narrow, by our tests.", "With spin–orbit coupling a gap in r²SCAN is usually too narrow, so it needn't be nearer the real one than the gap without."], "caution": "Some of these results are doubtful; see the notes after them.", "structure": {"cell": {"a": 8.148, "c": 8.56}, "sites": [["Pb", "8c", 0.2385, 0.2385, 0], ["Zr", "2a", 0, 0, 0.2901], ["Zr", "4b", 0, 0.5, 0.2836], ["Ti", "2a", 0, 0, 0.774], ["O", "2a", 0, 0, 0.0598], ["O", "2a", 0, 0, 0.57], ["O", "4b", 0, 0.5, 0.0535], ["O", "8d", 0.2405, 0, 0.8204], ["O", "8d", 0.2511, 0, 0.3276]], "relaxed_in": "r²SCAN", "starting_structure": "an ordered model of a disordered alloy, made by putting other elements into a structure from the Materials Project or the Crystallography Open Database and relaxing it with the learned potential PET-OMat"}, "values": {"stable_charges": null, "transition_levels": null, "formation_energy_with_fermi_level_at_valence_band_top_eV": null, "formation_energy_with_fermi_level_in_mid_gap_eV": null}, "ground_state": {"method": "r²SCAN", "program": "our DFT code", "energy_above_hull_meV_per_atom": 40, "magnetic_order": "none"}, "notes_on_the_results": {"notes": ["The perfect crystal gains by a distortion that a defect or a carrier set off in another calculation, so it is probably unstable at 0 K, and these numbers are for the undistorted form.", "Charges from +4 to −4 were calculated, in a supercell of 80 atoms whose images lie 11.5 Å apart. There, at one mean-value k-point, away from Γ, VASP relaxed 121 defect structures with PBEsol, and then, with r²SCAN, the best at each charge that the defect held. A relaxation stops, often at its first step in the second functional, once it is predicted to gain under 4 meV more in the first or 8 meV in the second, and that gain is counted. One that runs out of steps may have up to 50 meV left. The size correction (after Kumagai and Oba) uses a static permittivity taken as 22 to over 200 by axis. In our DFT code's perturbation theory with r²SCAN a polar vibration is imaginary, at 60i cm⁻¹, so the crystal has no static permittivity of its own, and that vibration is taken as real and very soft. Each of two sites of Zr had its own search through the charges. The numbers here are for the site Zr2, on which the defect costs least in PBEsol at a charge of −4.", "The defect's levels aren't settled, since at a charge of +4 and −2 the whole cell rearranged. Started from the same rearrangement, the perfect supercell gains nothing that matters in PBEsol, so the rearrangement is the defect's own, and reaches too far for this cell.", "The study goes on without counting those runs of the defect, so none of the numbers below is settled. That leaves no calculated state at a charge of −2, though one there may be stable. It may lie far lower, so any formation energy below may be far too high, and any charge beyond those that were calculated is a guess. As the Fermi level rises through the gap, the defect's charge goes from +4 to +3, then 0, then −4. (+4/+3) lies 0.00 eV above the valence-band top and 3.28 eV below the conduction-band bottom. (+3/0) lies 0.57 eV above the valence-band top and 2.70 eV below the conduction-band bottom. It takes more than one electron at once (negative U), and there the charge +2 lies 0.04 eV higher and +1 lies 0.33 eV higher. (0/−4) isn't settled: at a charge of −2, a state that holds its hole may be missing. The charge of 0 may not be stable at all, since the state at a charge of −2 may lie lower.", "At a charge of −4, one Pb atom nearby moves 1.2 Å towards the site, and then has 3 O at 2.21 to 2.45 Å. At a charge of 0, with two unpaired electrons and 89% of the atoms' spin on two O, one O atom nearby moves 1.4 Å towards the site, and then has 1 O at 1.24 Å. At a charge of +3, with one unpaired electron and 71% of the atoms' spin on one Pb and three O, one O atom nearby moves 1.8 Å, and then has 2 O at 1.37 to 1.44 Å, while one other O atom moves 1.3 Å. At a charge of +4, one O atom nearby moves 1.5 Å, and then has 1 O at 1.30 Å, while 2 other O atoms move 0.8 to 1.3 Å, and 4 atoms have between them formed 2 O–O bonds of 1.30 to 1.38 Å.", "Formation energy, not settled: 1.12 eV with the Fermi level in mid-gap (2.67 eV at the valence-band top and −5.43 eV at the conduction-band bottom), under the conditions of growth that favour the defect most, with a chemical potential, counted from the element at 0 K, of −9.03 eV for Zr, in equilibrium with O₂ gas at 1000 K and 1 bar and solid ZrO₂ from the Materials Project. Under the conditions that favour it least, it costs 2.79 eV more. Where the energy is below zero, the defect would form until it had moved the Fermi level. These energies put the crystal 40 meV per atom above its competing phases of other formulas, so it is taken as level with them, which narrows the chemical potentials' range or fixes them.", "At a charge of 0 the defect can capture an electron from the conduction-band bottom, which frees 2.29 eV. Its luminescence isn't settled, since its levels aren't, so these numbers are only for information. The atoms then move, by 5.8 amu^½ Å in mass-weighted distance, and give 1.33 eV to phonons, so the emission peaks at 0.96 eV. Of that relaxation, 0.33 eV is the correction for the cell's size, mostly for the ions' polarisation beyond it. The motion and its forces are only those within the cell. By the forces that set off that motion, the phonons' mean energy is 96 meV, and so the Huang–Rhys factor is 14. That makes the band 0.84 eV wide at half its height in the cold, and 0.86 eV at 300 K. The two states' parabolas cross 0.17 eV up, which is the classical barrier to capture without light. Any error in HSE06's gap passes into these energies. This capture is at the level (0/−1), 0.99 eV above the valence-band top and 2.29 eV below the conduction-band bottom. That isn't among the levels above, since the state at a charge of −1 misses being stable by 0.17 eV where it comes nearest. In that state, with one unpaired electron and 88% of the atoms' spin on two O, one O atom nearby moves 1.6 Å, and then has 1 O at 1.34 Å.", "At a charge of +4, +2, 0 and −2 at least one starting structure didn't settle, or rearranged the whole cell, and is left out. At a charge of −2 or above, the vacancy's holes can bond the anions around it in many ways. So further starting structures brought those anions together, or moved one towards the empty site. The most promising new structures, if any, were also relaxed in r²SCAN, and count where it finds them clearly lower. A still lower one isn't ruled out. That near the valence-band top, and at so high a charge, (+4/+3) may not lie in the gap at all, given the error of the correction for the cell's size.", "The levels on the other site are only for information, and are from r²SCAN's energies, counted from HSE06's valence-band top. On Zr1 it costs 0.19 eV more in mid-gap, and has (+1/0) at 0.46 eV; (0/−2) unsettled at 0.77 eV; (−2/−4) at 0.78 eV, though that isn't settled. On Zr1 the levels aren't settled, since at a charge of +4 and +2 the whole cell rearranged. Started from the same rearrangement, the perfect supercell gains nothing that matters in PBEsol, so the rearrangement is the defect's own, and reaches too far for this cell. So a lower state on another site may have been missed.", "These further numbers aren't settled. States at a charge of +4 and −2 aren't counted, since the whole cell rearranged. If they are counted, then by r²SCAN's own states, at +4, +3, +2, +1, 0, −1, −2, −3 and −4, without the trapped one, (+4/0) lies 0.71 eV above the valence-band top, (0/−2) lies 0.78 eV above the valence-band top, (−2/−4) lies 0.86 eV above the valence-band top and the metastable (−2/−3) lies 1.15 eV above the valence-band top.", "The remaining notes are on the crystal's structure and ground state.", "Another structure of this formula, one from the Materials Project in space group Pm, lies 9 meV per atom below the crystal."]}, "run_times": {"this_property": ["Our DFT code, r²SCAN single point (20 atoms, 32 k-points): 7 s on 4 vCPUs (AMD EPYC).", "Our DFT code, HSE06 single point with band energies (20 atoms, 32 k-points, bands at 1 k-point): 68 s on 16 vCPUs (AMD EPYC).", "Our DFT code, r²SCAN single point with band energies (20 atoms, 4×4×4 k-mesh, bands at 4 k-points): 10 s on 4 vCPUs (AMD EPYC).", "Our DFT code, r²SCAN DFPT Γ-point phonons, permittivity and Born charges with their ground state (20 atoms, 4×4×4 k-mesh, further k-points of its own for the field's response): 80 s on 16 vCPUs (AMD EPYC).", "pydefect, finite-size charge corrections, 135 runs: 2 to 6 s each on 4 vCPUs, summing to 5.8 min.", "Its runs, timed or not, include those on the perfect crystal, and any on an element, but not those behind its hull of competing phases."]}}